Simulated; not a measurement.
{"material": "amorphous SiO₂/largely crystalline HfO₂ with an oxide layer of 50% La and 50% W, at 10.9×10¹⁴ cations/cm²", "family": "thinner and thicker dipole layers between amorphous silica and largely crystalline hafnia", "design": {"dopant": "W", "codopant": "La", "share": 50, "cations": 12}, "added_cations_1e14_per_cm2": {"La": 5.44, "W": 5.44}, "method": "Learned potentials made this structure. NEP89 quenched the two films, and PET-MAD relaxed them, and then, with every mass set to 25 u, melted the middle of the stack at 5000 K, held it at 3200 K for 4.5 ps, cooled it to 1400 K in 9 ps and then to 100 K, and relaxed it. r²SCAN at 500 eV (PAW, Γ point, dipole correction) then relaxed it for up to 12 steps, towards 0.12 eV/Å. Atoms tagged 0 stayed where the potentials put them, and those tagged 2 moved as one body. The undoped stacks' and crystalline oxides' values were calculated beforehand in the DFT code, with the same PAW files. A threshold shift is the vacuum step of a blank, which is the same stack with a layer of HfO₂, less this stack's. The blank's layer has as many cations as this one. What HSE06 adds to the blank is taken from a blank with eight. No cell was tested for whether bonds still join the silica to the hafnia.", "check_against_measurements": "At this dose the method failed its check. With La, Al and Y, mean shifts from the blank were 0.37 V off, where predicting no shift gives 0.29, though the three came out in the measured order. From the stack with no layer, which wasn't the check's zero, they were 0.20 V off. The measured values were interpolated or scaled from other doses, and the other elements and quantities are unchecked at this one. Measured with La alone, in other stacks: −55 mV for each 10¹⁴/cm² (Suarez-Segovia et al., IEEE Electron Device Letters), and −0.35 V from a cap of unknown dose (Sato et al., VLSI Symposium 2008). No measured shift was compared for W.", "limits": "There is no silicon channel, gate metal or fixed charge, and the layer was put at the interface by hand. The potentials have no explicit long-range electrostatics. PET-MAD's energies favour large dipoles more than r²SCAN's do, so it probably exaggerates differences between layers. The slab's free faces can set its gap. The melt's height is fixed by an assumed volume for each oxide, which the added thickness mostly repeats.", "note": "This is one small glass. Its step scatters from glass to glass by 0.6 to 1.2 V, depending on the layer, so only the mean of many is a prediction. A state's shares are as the DFT code divides it among the atoms, and another division would give other shares.", "zero_of_the_shifts": "The blank only adds HfO₂ to HfO₂, which should shift nothing, yet its vacuum step lies 0.41 ± 0.05 V from that of the stack with no layer, for an unknown cause. So the zero of these shifts is unsure by about that much, and those from the blank were mostly more negative than the measured ones.", "threshold_shift_of_all_cells_V": {"mean": -0.725, "standard_error": 0.071, "cells": 125, "mean_from_the_stack_with_no_layer": -0.318}, "r2SCAN": {"vacuum_step_hafnia_less_silica_eV": -2.274, "slab_gap_eV": 2.622, "highest_filled_state_shares": {"Si": 0.04, "O": 0.94, "Hf": 0.0, "W": 0.0, "La": 0.02}, "lowest_empty_state_shares": {"Si": 0.0, "O": 0.38, "Hf": 0.07, "W": 0.53, "La": 0.02}, "threshold_shift_V": 0.198, "largest_force_left_eV_per_angstrom": 0.109, "dopants": {"La": {"effective_coordination_number": 5.78, "oxygen_bond_angstrom": 2.438, "share_of_its_oxygens_on_Si": 0.31, "share_of_its_oxygens_on_Hf": 0.41}, "W": {"effective_coordination_number": 4.38, "oxygen_bond_angstrom": 1.825, "share_of_its_oxygens_on_Si": 0.19, "share_of_its_oxygens_on_Hf": 0.37}}, "Si_O_Si_bridges": 42, "oxygens_on_one_Si": 12, "O_O_bonds": 0}, "structure_from_the_learned_potentials": {"cell_angstrom": [10.5, 10.5, 32.0], "elements": "Si Si Si O O Si O Si O O O O O Si O Si O Si O O O Si O O Si O O O O O Si Si Si O Si Si O Si O O O O Si O Si O O O O O Si Si O O O Si Si O O O Si O O Si O O O O O O O O Hf O O O Hf O O O O O O O O O O O Hf Hf O O O O Hf O Hf Hf Hf Hf Hf O O O O Hf O Hf O Hf Hf O O O O Hf O O Hf O Hf Hf Hf O O Hf Hf O Hf Hf O O O O Hf O O O O O O O O O O W O O O O O W O O W O W O O O O La O La La W O O O O O W La O O La La O O O O O O", "tags": "100000100111101010100010000011111100110000011010001111111110111101101000122212212212222111111221112121211212122211211122211221112212212111221221111111111111111111111111111111111111111", "positions_angstrom": [[7.363, 5.615, 13.356], [4.351, 6.326, 8.868], [2.448, 8.462, 8.019], [2.838, 4.144, 6.179], [7.627, 9.33, 5.321], [5.653, 1.527, 7.768], [5.338, 0.581, 9.0], [7.677, 0.293, 6.016], [6.146, 0.677, 6.449], [8.588, 8.842, 19.611], [1.286, 6.944, 14.0], [3.873, 6.335, 10.366], [8.25, 6.73, 12.555], [7.079, 5.138, 6.121], [7.217, 8.642, 11.026], [1.261, 4.443, 6.429], [2.393, 3.626, 10.284], [0.442, 7.311, 6.37], [4.573, 9.319, 10.728], [1.574, 8.473, 6.636], [0.241, 3.421, 5.628], [9.214, 2.897, 5.944], [0.333, 4.436, 13.339], [8.537, 1.519, 5.285], [8.112, 7.9, 5.951], [5.745, 7.101, 8.71], [7.882, 7.853, 7.572], [10.353, 6.924, 7.82], [10.438, 3.216, 10.19], [0.402, 0.7, 11.451], [0.264, 7.188, 9.414], [9.902, 1.877, 10.928], [0.817, 5.484, 14.529], [0.76, 5.799, 10.133], [7.291, 6.694, 8.561], [4.309, 4.074, 6.858], [6.196, 0.008, 12.606], [8.296, 7.447, 11.093], [3.362, 9.729, 8.367], [4.557, 2.524, 7.17], [8.149, 4.062, 5.56], [8.451, 0.153, 7.433], [8.473, 1.536, 8.302], [9.763, 7.884, 10.522], [4.06, 10.421, 9.656], [7.405, 5.312, 7.713], [1.473, 8.281, 9.336], [3.285, 7.091, 7.933], [7.002, 2.208, 8.372], [9.685, 7.836, 5.517], [5.854, 9.181, 11.787], [9.56, 3.441, 13.521], [7.928, 6.331, 9.977], [3.531, 5.309, 12.985], [9.237, 2.452, 12.292], [1.454, 0.581, 12.706], [3.108, 2.486, 11.196], [8.957, 1.2, 9.812], [2.323, 1.961, 12.535], [4.376, 4.826, 8.292], [4.719, 4.292, 12.804], [10.203, 5.498, 15.685], [4.504, 3.141, 11.665], [1.044, 4.253, 9.654], [0.984, 4.418, 8.049], [3.206, 1.118, 10.307], [5.306, 8.133, 12.9], [9.368, 2.627, 7.542], [0.386, 4.822, 18.951], [7.318, 6.586, 5.387], [1.026, 5.926, 5.791], [5.529, 4.662, 5.932], [6.426, 10.152, 22.583], [3.814, 6.451, 24.893], [6.301, 1.204, 26.652], [3.814, 9.95, 24.894], [6.467, 6.27, 22.576], [6.344, 6.451, 24.695], [1.096, 6.447, 24.716], [5.103, 4.686, 23.034], [6.3, 4.702, 26.649], [3.502, 1.197, 26.712], [5.655, 9.808, 17.599], [8.741, 8.198, 26.715], [1.056, 4.697, 26.672], [6.301, 8.207, 26.645], [9.071, 2.944, 24.9], [5.064, 2.967, 21.04], [1.246, 9.99, 22.607], [3.965, 8.205, 21.302], [5.436, 8.205, 22.929], [2.566, 3.069, 21.067], [8.232, 5.977, 17.839], [6.343, 9.958, 24.691], [2.353, 6.448, 26.295], [6.123, 5.084, 12.493], [1.124, 2.916, 22.602], [6.388, 2.894, 22.553], [10.188, 1.196, 25.195], [1.546, 6.466, 19.162], [7.594, 9.949, 26.28], [2.993, 4.65, 19.017], [1.098, 9.949, 24.714], [1.774, 3.196, 17.246], [2.835, 9.734, 17.363], [2.353, 2.946, 26.295], [2.585, 6.478, 20.922], [10.186, 4.695, 25.198], [2.975, 1.318, 19.322], [7.594, 6.448, 26.282], [2.353, 9.948, 26.296], [9.07, 9.946, 24.898], [3.824, 8.111, 19.196], [7.531, 4.502, 22.351], [6.346, 2.947, 24.692], [1.669, 10.092, 19.011], [8.41, 3.157, 19.185], [2.573, 9.818, 20.868], [7.594, 2.945, 26.281], [3.501, 8.198, 26.712], [4.932, 4.7, 25.176], [3.812, 4.715, 21.311], [1.27, 6.482, 22.629], [1.098, 2.942, 24.713], [3.816, 2.949, 24.896], [1.562, 2.893, 19.278], [3.804, 1.222, 21.14], [6.702, 1.541, 15.164], [4.931, 8.202, 25.174], [4.933, 1.2, 25.175], [8.169, 9.259, 22.268], [1.057, 8.199, 26.672], [8.74, 4.695, 26.713], [2.468, 4.784, 22.796], [10.187, 8.198, 25.197], [8.041, 6.871, 21.463], [0.013, 1.177, 23.111], [5.112, 10.014, 21.062], [1.057, 1.2, 26.672], [8.743, 1.194, 26.714], [8.628, 10.146, 14.631], [9.071, 6.448, 24.903], [3.5, 4.7, 26.71], [5.145, 1.22, 23.083], [5.54, 6.984, 17.488], [9.728, 0.656, 15.52], [10.453, 8.189, 23.039], [8.247, 4.338, 13.765], [7.438, 1.334, 21.85], [7.638, 8.2, 16.358], [4.198, 8.432, 15.67], [5.752, 2.904, 15.773], [0.733, 0.575, 14.196], [6.87, 6.21, 14.807], [2.829, 4.702, 16.941], [2.163, 4.796, 15.238], [9.259, 8.335, 21.127], [0.083, 2.806, 20.85], [0.055, 6.842, 20.869], [0.933, 8.276, 18.776], [8.906, 1.313, 16.983], [1.825, 8.901, 15.143], [2.251, 9.677, 12.847], [8.828, 1.089, 19.733], [6.249, 9.746, 14.703], [7.082, 6.589, 16.641], [5.118, 6.386, 21.099], [0.473, 1.173, 18.797], [6.988, 4.05, 16.497], [10.456, 4.734, 22.964], [4.951, 3.44, 14.206], [4.379, 8.665, 17.499], [9.31, 3.848, 17.044], [4.513, 4.622, 16.544], [0.226, 9.986, 16.453], [9.133, 4.76, 20.642], [3.118, 7.332, 12.13], [9.726, 2.556, 14.895], [2.553, 8.196, 22.791], [4.694, 2.073, 16.855], [2.474, 1.165, 22.639], [2.368, 6.475, 17.253], [0.016, 9.83, 20.956]]}, "structure_after_r2SCAN": {"cell_angstrom": [10.5, 10.5, 32.0], "elements": "Si Si Si O O Si O Si O O O O O Si O Si O Si O O O Si O O Si O O O O O Si Si Si O Si Si O Si O O O O Si O Si O O O O O Si Si O O O Si Si O O O Si O O Si O O O O O O O O Hf O O O Hf O O O O O O O O O O O Hf Hf O O O O Hf O Hf Hf Hf Hf Hf O O O O Hf O Hf O Hf Hf O O O O Hf O O Hf O Hf Hf Hf O O Hf Hf O Hf Hf O O O O Hf O O O O O O O O O O W O O O O O W O O W O W O O O O La O La La W O O O O O W La O O La La O O O O O O", "tags": "100000100111101010100010000011111100110000011010001111111110111101101000122212212212222111111221112121211212122211211122211221112212212111221221111111111111111111111111111111111111111", "positions_angstrom": [[7.182, 5.803, 13.317], [4.351, 6.326, 8.868], [2.448, 8.462, 8.019], [2.838, 4.144, 6.179], [7.627, 9.33, 5.321], [5.653, 1.527, 7.768], [5.333, 0.593, 9.005], [7.677, 0.293, 6.016], [6.146, 0.677, 6.449], [8.12, 9.332, 19.465], [1.036, 7.258, 13.806], [3.865, 6.393, 10.367], [8.18, 6.836, 12.543], [7.079, 5.138, 6.121], [7.171, 8.701, 10.983], [1.261, 4.443, 6.429], [2.33, 3.659, 10.25], [0.442, 7.311, 6.37], [4.532, 9.386, 10.74], [1.574, 8.473, 6.636], [0.241, 3.421, 5.628], [9.214, 2.897, 5.944], [0.047, 4.737, 13.194], [8.537, 1.519, 5.285], [8.112, 7.9, 5.951], [5.745, 7.101, 8.71], [7.882, 7.853, 7.572], [10.353, 6.924, 7.82], [10.351, 3.313, 10.199], [0.359, 0.85, 11.481], [0.237, 7.228, 9.406], [9.822, 1.978, 10.932], [0.491, 5.837, 14.35], [0.717, 5.846, 10.132], [7.291, 6.694, 8.561], [4.309, 4.074, 6.858], [6.212, 0.152, 12.511], [8.262, 7.517, 11.065], [3.362, 9.729, 8.367], [4.557, 2.524, 7.17], [8.149, 4.062, 5.56], [8.451, 0.153, 7.433], [8.473, 1.536, 8.302], [9.729, 7.95, 10.492], [4.033, 10.468, 9.642], [7.405, 5.312, 7.713], [1.47, 8.297, 9.34], [3.285, 7.091, 7.933], [7.002, 2.208, 8.372], [9.685, 7.836, 5.517], [5.846, 9.285, 11.765], [9.353, 3.662, 13.422], [7.921, 6.359, 9.986], [3.321, 5.437, 12.9], [9.103, 2.574, 12.268], [1.398, 0.756, 12.738], [3.085, 2.561, 11.16], [8.938, 1.227, 9.82], [2.323, 2.086, 12.532], [4.376, 4.826, 8.292], [4.56, 4.481, 12.716], [9.848, 5.908, 15.476], [4.455, 3.281, 11.613], [0.987, 4.305, 9.648], [0.984, 4.418, 8.049], [3.194, 1.178, 10.294], [5.282, 8.315, 12.93], [9.368, 2.627, 7.542], [0.019, 5.336, 18.792], [7.318, 6.586, 5.387], [1.026, 5.926, 5.791], [5.529, 4.662, 5.932], [5.937, 10.664, 22.434], [3.335, 6.981, 24.744], [5.822, 1.734, 26.503], [3.335, 10.48, 24.746], [5.991, 6.786, 22.423], [5.864, 6.981, 24.546], [0.617, 6.977, 24.567], [4.63, 5.198, 22.897], [5.821, 5.232, 26.5], [3.023, 1.727, 26.564], [5.461, 10.051, 17.564], [8.262, 8.729, 26.566], [0.577, 5.227, 26.523], [5.822, 8.737, 26.496], [8.591, 3.474, 24.752], [4.587, 3.48, 20.884], [0.776, 10.505, 22.437], [3.472, 8.728, 21.153], [4.936, 8.726, 22.789], [2.108, 3.571, 20.956], [7.96, 6.339, 17.814], [5.864, 10.488, 24.542], [1.874, 6.978, 26.147], [5.934, 5.327, 12.433], [0.644, 3.445, 22.46], [5.902, 3.408, 22.394], [9.709, 1.726, 25.047], [1.182, 7.005, 18.989], [7.115, 10.479, 26.131], [2.615, 5.153, 18.89], [0.618, 10.479, 24.566], [1.366, 3.66, 17.136], [2.703, 10.152, 17.23], [1.873, 3.476, 26.146], [2.108, 6.98, 20.804], [9.706, 5.226, 25.049], [2.567, 1.868, 19.14], [7.115, 6.978, 26.134], [1.874, 10.478, 26.147], [8.591, 10.477, 24.75], [3.438, 8.434, 19.062], [7.031, 5.007, 22.112], [5.866, 3.477, 24.544], [1.32, 10.661, 18.633], [8.03, 3.621, 18.989], [2.086, 10.323, 20.632], [7.114, 3.475, 26.133], [3.022, 8.728, 26.563], [4.453, 5.23, 25.027], [3.348, 5.227, 21.17], [0.768, 6.988, 22.476], [0.619, 3.472, 24.564], [3.337, 3.479, 24.748], [1.114, 3.426, 19.185], [3.332, 1.714, 20.97], [6.582, 1.912, 15.145], [4.452, 8.732, 25.025], [4.454, 1.73, 25.027], [7.66, 9.773, 22.125], [0.578, 8.729, 26.524], [8.261, 5.225, 26.564], [1.997, 5.306, 22.661], [9.707, 8.728, 25.049], [7.566, 7.389, 21.336], [-0.461, 1.715, 22.967], [4.63, 10.517, 20.908], [0.578, 1.73, 26.524], [8.264, 1.725, 26.565], [8.566, 10.407, 14.73], [8.592, 6.978, 24.754], [3.021, 5.23, 26.562], [4.655, 1.742, 22.934], [5.243, 7.241, 17.414], [9.616, 1.038, 15.532], [9.955, 8.686, 22.899], [7.982, 4.452, 13.721], [6.936, 1.848, 21.686], [7.324, 8.46, 16.24], [3.989, 8.746, 15.582], [5.541, 3.22, 15.736], [0.616, 0.805, 14.188], [6.675, 6.429, 14.738], [2.468, 5.125, 16.829], [1.82, 5.185, 15.125], [8.783, 8.846, 20.992], [-0.386, 3.39, 20.726], [-0.411, 7.378, 20.687], [0.601, 8.811, 18.625], [8.673, 1.693, 16.905], [1.582, 9.118, 15.124], [2.192, 9.858, 12.923], [8.405, 1.58, 19.628], [6.106, 10.071, 14.644], [6.797, 6.843, 16.573], [4.646, 6.895, 20.97], [0.062, 1.727, 18.729], [6.681, 4.474, 16.48], [9.974, 5.278, 22.827], [4.745, 3.67, 14.151], [4.148, 8.959, 17.411], [9.046, 4.239, 16.902], [4.137, 4.887, 16.45], [0.237, 10.571, 16.598], [8.64, 5.308, 20.4], [3.071, 7.496, 12.074], [9.655, 2.862, 14.833], [2.056, 8.735, 22.635], [4.527, 2.331, 16.805], [1.994, 1.655, 22.468], [2.042, 6.947, 17.072], [-0.523, 10.351, 20.875]]}, "run_times": ["melt and quench of 2 cells with the learned potential PET-MAD, 64 runs (183 atoms): 2,870 to 6,989 s each on 4 vCPUs (AMD EPYC, Intel Xeon).", "r²SCAN relaxation, 127 runs (183 atoms): 169 to 1,057 s each on 16 vCPUs (AMD EPYC, Intel Xeon).", "HSE06 single point, 3 runs (183 atoms): 567 to 1,254 s each on 16 vCPUs (AMD EPYC, Intel Xeon)."]}